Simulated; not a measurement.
{"layers_of": "CH3", "formula": "CH3", "series": "Only the coverage changes.", "face": "NiAl(110)", "about": "Part of a network of reactions for the thermal atomic layer deposition of NiAl on itself. The slab was cut from the crystal at rev-vdW-DF2's lattice (a = 2.881 Å), and is 6.2 Å thick, with its lowest 50% of atoms held and Al and Ni outermost. In rev-vdW-DF2 it had the lowest surface energy of 8 endings of 5 low-index faces that aren't polar, each in its smallest cell, at chemical potentials midway between those of the film's equilibria with its two neighbouring solids. In rev-vdW-DF2's tests of this slab with Cl, CO and an adatom, a finer k-mesh than the energies' moved an energy of adsorption by up to 0.02 eV (1.2%), a wider cell (where the site was the same) by 0.01 eV (1.1%), and more held layers by 0.04 eV (2.9%), where the percentages are of those energies' mean size.", "method": "Plane-wave PAW DFT in our DFT code. rev-vdW-DF2 made the structures and vibrations, from starts that learned potentials proposed, and r²SCAN+rVV10, optB88-vdW and RPBE are single points on those structures. optB88-vdW is close kin to rev-vdW-DF2, so their agreement shows little. RPBE has no dispersion, so it binds large fragments too weakly, to the slab and to each other. A star marks what is adsorbed. Energies are electronic, with no zero-point energy unless they say so. PET-MAD ran with D3 dispersion. The slab is Al32Ni32, with its lowest 32 atoms held, in a cell of 0.94 nm² by 22.5 Å, with a dipole correction. Its k-mesh is 2×2 shifted for structures and 3×3 for energies, which are extrapolated from a Gaussian smearing of 0.2 eV. Each energy had a search for lower electronic states. rev-vdW-DF2's also tested for a magnet, and the other methods have spin only where it found one. Each layer is the lowest that was found with every copy whole and touching the slab, and with no atom of the slab over about 1.8 Å from its site. It has to repeat with the cell, so an order that doesn't fit is missed. Copies may not come within bonding distance, of about 1.25 single bonds, except by metal, Si or B atoms, or as bare P. Nothing here tests a layer against breaking up, or against a compound of the film.", "known_errors": ["Against 9 binding energies of H, O and small molecules on Ru, Rh and Ir, derived from measurements, the mean absolute error was 0.33 eV (29% of the mean size) in rev-vdW-DF2, 0.49 (43%) in r²SCAN+rVV10, 0.33 (29%) in optB88-vdW and 0.29 (25%) in RPBE. In rev-vdW-DF2, all of them were too strong. RPBE's error is mostly that of NH₃ and two alkanes, which it binds too weakly or not at all. In rev-vdW-DF2, 7 differences between them of over 0.2 eV (0.61 on average) were 25% off, and 100% had the right sign. So rev-vdW-DF2 missed our pass mark (0.2 eV and 25%, with differences under 50% off and 85% right in sign). Trends between faces are barely tested. No measured case had a halogen, a precursor or a large ligand, or was on Mo or a compound.", "Against the 7 densest layers seen in vacuum on Ru and Rh, the mean absolute error was 0.10 of a layer (17% of the mean size) in rev-vdW-DF2, 0.14 (23%) in r²SCAN+rVV10, 0.10 (17%) in optB88-vdW and 0.08 (14%) in RPBE. Ours end where one more molecule binds by under 30 kT, partly at assumed temperatures, and Cl's and Br's were 56% and 31% too dense in rev-vdW-DF2, though slow sticking may limit the measured ones. Against 2 measured falls of binding with coverage on Ru, the mean absolute error was 0.18 eV (41% of the mean size) in rev-vdW-DF2, 0.15 (34%) in r²SCAN+rVV10, 0.18 (40%) in optB88-vdW and 0.07 (16%) in RPBE. So rev-vdW-DF2 met our pass mark (20% in the layers, and 0.2 eV and 50% in the falls). No measured case was of a large ligand, or on Mo or a compound.", "For 42 random fragments and faces, a search twice as long from another seed differed by 0.010 eV a copy on average over 216 counts (4% of their mean change with coverage), and 0.24 at worst, where no atom of the slab had moved by over 0.8 Å. Where one had, it was 0.037 eV a copy on average over 69 counts (11% of their mean change with coverage), and 0.23 at worst.", "In 54 random cases with no spin in the narrower cells, VASP's r²SCAN+rVV10 gave the changes in a copy's mean energy with coverage within 0.011 eV of this program's on average (2.4% of their mean size), and 0.05 eV at worst."], "search": "At each count the learned potential PET-MAD began 64 to 96 relaxations, of ordered and random arrangements and of changes to the lowest. Another learned potential also ranked the lowest, with short anneals. DFT relaxed up to 5 of each count, and a lower one may exist.", "reaction": "CH3(g) → CH3*", "how_to_read": "A further copy's energy is the mean for those added since the row before. Structures have z from the clean slab's highest atom, and leave out H. Distances between copies leave out H. Only the last listed copy vibrates, with everything else still, and it needn't be a typical one.", "clean_face_in_rev-vdW-DF2": {"sides_Å": [[9.98, 0.0], [-3.33, 9.41]], "repeats_of_its_smallest_cell": 8, "work_function_eV": 4.89, "highest_atoms_Å": "Al 5.82 4.70 -2.10; Al 0.83 4.70 -2.10; Al 4.16 2.35 -2.10; Al 7.48 0.00 -2.10; Al 9.15 2.35 -2.10; Al 2.49 0.00 -2.10; Al 2.49 7.06 -2.10; Al 7.48 7.06 -2.10; Ni 4.99 7.06 -2.13; Ni 0.00 7.06 -2.13; Ni 3.33 4.70 -2.13; Ni 6.65 2.35 -2.13; Ni 8.32 4.70 -2.13; Ni 1.66 2.35 -2.13; Ni 4.99 0.00 -2.13; Ni 9.98 0.00 -2.13; Al 4.16 5.88 0.00; Al -0.83 5.88 0.00; Al 2.49 3.53 0.00; Al 5.82 1.18 0.00; Al 7.48 3.53 0.00; Al 0.83 1.18 0.00; Al 0.83 8.23 0.00; Al 5.82 8.23 0.00; Ni 6.65 5.88 -0.18; Ni 1.66 5.88 -0.18; Ni 4.99 3.53 -0.18; Ni 8.32 1.18 -0.18; Ni 0.00 3.53 -0.18; Ni 3.33 1.18 -0.18; Ni 3.33 8.23 -0.18; Ni -1.66 8.23 -0.18"}, "layers": [{"copies": 1, "per_nm²": 1.1, "each_further_copy_eV": {"rev-vdW-DF2": -1.69, "r²SCAN+rVV10": -1.69, "optB88-vdW": -1.59, "RPBE": -1.12, "range": "0.57 eV, 37% of their mean size (0.10 eV without RPBE)", "signs": "agree"}, "in_rev-vdW-DF2": {"copies_by_their_bonds": {"C to 1 Al and 2 Ni": 1}, "bonds_to_the_slab_Å": {"C–Al": "2.17", "C–Ni": "2.27"}, "mean_bader_charge_e": -0.57, "work_function_eV": 4.52, "largest_move_of_a_slab_atom_Å": 0.11, "the_last_copy's_wavenumbers_cm-1": "166 204 325 404 508 539 1177 1329 1350 2801 2851 2884", "structure_Å": "C 4.70 9.03 1.58"}}, {"copies": 3, "per_nm²": 3.2, "each_further_copy_eV": {"rev-vdW-DF2": -1.72, "r²SCAN+rVV10": -1.65, "optB88-vdW": -1.69, "RPBE": -1.16, "range": "0.56 eV, 36% of their mean size (0.07 eV without RPBE)", "signs": "agree"}, "mean_of_all_copies_eV": {"rev-vdW-DF2": -1.71, "r²SCAN+rVV10": -1.66, "optB88-vdW": -1.65, "RPBE": -1.14}, "in_rev-vdW-DF2": {"copies_by_their_bonds": {"C to 1 Al and 2 Ni": 2, "C to 1 Al": 1}, "bonds_to_the_slab_Å": {"C–Al": "2.04 to 2.19", "C–Ni": "2.20 to 2.31"}, "to_the_nearest_other_copy_Å": "3.25 to 3.79", "mean_bader_charge_e": -0.61, "work_function_eV": 4.3, "largest_move_of_a_slab_atom_Å": 0.26, "the_last_copy_is_bonded": "C to 1 Al and 2 Ni", "the_last_copy's_wavenumbers_cm-1": "158 211 358 427 500 522 1171 1322 1355 2810 2865 2893", "structure_Å": "C 5.45 1.36 2.24; C 5.27 5.08 1.55; C 4.74 8.98 1.54"}}, {"copies": 5, "per_nm²": 5.3, "each_further_copy_eV": {"rev-vdW-DF2": -1.75, "r²SCAN+rVV10": -1.67, "optB88-vdW": -1.72, "RPBE": -1.14, "range": "0.61 eV, 39% of their mean size (0.08 eV without RPBE)", "signs": "agree"}, "mean_of_all_copies_eV": {"rev-vdW-DF2": -1.72, "r²SCAN+rVV10": -1.67, "optB88-vdW": -1.68, "RPBE": -1.14}, "in_rev-vdW-DF2": {"copies_by_their_bonds": {"C to 1 Al and 2 Ni": 2, "C to 1 Al": 2, "C to 1 Al and 1 Ni": 1}, "bonds_to_the_slab_Å": {"C–Al": "2.04 to 2.18", "C–Ni": "2.20 to 2.32"}, "to_the_nearest_other_copy_Å": "3.25 to 3.66", "mean_bader_charge_e": -0.61, "work_function_eV": 4.12, "largest_move_of_a_slab_atom_Å": 0.28, "the_last_copy_is_bonded": "C to 1 Al and 2 Ni", "the_last_copy's_wavenumbers_cm-1": "169 215 335 391 481 557 1172 1337 1354 2801 2862 2920", "structure_Å": "C 5.25 5.19 1.54; C 1.42 4.31 1.54; C 7.64 3.11 2.26; C -0.99 6.40 2.22; C 4.74 8.96 1.54"}}, {"copies": 6, "per_nm²": 6.4, "each_further_copy_eV": {"rev-vdW-DF2": -1.74, "r²SCAN+rVV10": -1.72, "optB88-vdW": -1.68, "RPBE": -1.17, "range": "0.57 eV, 36% of their mean size (0.06 eV without RPBE)", "signs": "agree"}, "mean_of_all_copies_eV": {"rev-vdW-DF2": -1.73, "r²SCAN+rVV10": -1.67, "optB88-vdW": -1.68, "RPBE": -1.15}, "in_rev-vdW-DF2": {"copies_by_their_bonds": {"C to 1 Al and 2 Ni": 4, "C to 1 Al": 2}, "bonds_to_the_slab_Å": {"C–Al": "2.05 to 2.19", "C–Ni": "2.25 to 2.31"}, "to_the_nearest_other_copy_Å": "3.25 to 3.83", "mean_bader_charge_e": -0.62, "work_function_eV": 3.91, "largest_move_of_a_slab_atom_Å": 0.28, "the_last_copy_is_bonded": "C to 1 Al", "the_last_copy's_wavenumbers_cm-1": "117 180 223 422 604 621 1135 1391 1407 2902 2982 2985", "structure_Å": "C 6.46 4.24 1.54; C 0.25 5.11 1.54; C -0.19 8.95 1.54; C 6.91 0.41 1.54; C 3.89 6.07 2.29; C 0.56 1.37 2.29"}}, {"copies": 7, "per_nm²": 7.5, "each_further_copy_eV": {"rev-vdW-DF2": -1.82, "r²SCAN+rVV10": -1.74, "optB88-vdW": -1.83, "RPBE": -1.02, "range": "0.81 eV, 51% of their mean size (0.09 eV without RPBE)", "signs": "agree"}, "mean_of_all_copies_eV": {"rev-vdW-DF2": -1.74, "r²SCAN+rVV10": -1.68, "optB88-vdW": -1.7, "RPBE": -1.13}, "in_rev-vdW-DF2": {"copies_by_their_bonds": {"C to 1 Al and 2 Ni": 4, "C to 1 Al": 3}, "bonds_to_the_slab_Å": {"C–Al": "2.05 to 2.16", "C–Ni": "2.24 to 2.29"}, "to_the_nearest_other_copy_Å": "3.28 to 3.32", "mean_bader_charge_e": -0.61, "work_function_eV": 4.01, "largest_move_of_a_slab_atom_Å": 0.19, "the_last_copy_is_bonded": "C to 1 Al", "the_last_copy's_wavenumbers_cm-1": "162 169 206 421 610 611 1142 1394 1400 2922 2999 3000", "structure_Å": "C -0.27 9.08 1.53; C 6.31 4.29 1.53; C 2.99 6.72 1.51; C -0.35 1.99 1.51; C -0.84 5.89 2.18; C 2.44 3.56 2.22; C 5.88 8.19 2.23"}}, {"copies": 8, "per_nm²": 8.5, "each_further_copy_eV": {"rev-vdW-DF2": -1.9, "r²SCAN+rVV10": -1.78, "optB88-vdW": -1.92, "RPBE": -1.2, "range": "0.72 eV, 42% of their mean size (0.14 eV without RPBE)", "signs": "agree"}, "mean_of_all_copies_eV": {"rev-vdW-DF2": -1.76, "r²SCAN+rVV10": -1.7, "optB88-vdW": -1.73, "RPBE": -1.14}, "in_rev-vdW-DF2": {"copies_by_their_bonds": {"C to 1 Al and 2 Ni": 4, "C to 1 Al": 4}, "bonds_to_the_slab_Å": {"C–Al": "2.05 to 2.16", "C–Ni": "2.26"}, "to_the_nearest_other_copy_Å": "3.29", "mean_bader_charge_e": -0.61, "work_function_eV": 4.11, "largest_move_of_a_slab_atom_Å": 0.16, "the_last_copy_is_bonded": "C to 1 Al", "the_last_copy's_wavenumbers_cm-1": "165 187 217 420 612 614 1146 1395 1402 2925 3000 3003", "structure_Å": "C -0.34 9.06 1.49; C 6.31 4.36 1.49; C 2.99 6.71 1.49; C -0.34 2.00 1.49; C -0.84 5.89 2.20; C 2.49 3.53 2.20; C 5.81 8.24 2.20; C 5.81 1.18 2.20"}}, {"copies": 9, "per_nm²": 9.6, "each_further_copy_eV": {"rev-vdW-DF2": -0.88, "r²SCAN+rVV10": -0.72, "optB88-vdW": -0.81, "RPBE": 0.04, "range": "0.92 eV, 150% of their mean size (0.16 eV without RPBE)", "signs": "differ, but only by RPBE's"}, "mean_of_all_copies_eV": {"rev-vdW-DF2": -1.66, "r²SCAN+rVV10": -1.59, "optB88-vdW": -1.63, "RPBE": -1.01}, "in_rev-vdW-DF2": {"copies_by_their_bonds": {"C to 1 Al and 1 Ni": 4, "C to 1 Al": 3, "C to 1 Al and 2 Ni": 2}, "bonds_to_the_slab_Å": {"C–Al": "2.04 to 2.50", "C–Ni": "2.05 to 2.27"}, "to_the_nearest_other_copy_Å": "3.00 to 3.24", "mean_bader_charge_e": -0.58, "work_function_eV": 4.11, "largest_move_of_a_slab_atom_Å": 0.38, "the_last_copy_is_bonded": "C to 1 Al", "the_last_copy's_wavenumbers_cm-1": "221 264 296 408 619 629 1161 1407 1416 2964 3028 3078", "structure_Å": "C 3.83 2.66 1.42; C 5.95 8.27 2.36; C 7.91 2.31 1.71; C -0.29 8.27 1.68; C 0.31 5.09 1.42; C 3.69 5.76 2.26; C 2.76 9.10 1.71; C 6.98 5.16 1.86; C 1.04 1.54 2.27"}}, {"copies": 10, "per_nm²": 10.7, "each_further_copy_eV": {"rev-vdW-DF2": -0.34, "r²SCAN+rVV10": -0.2, "optB88-vdW": -0.3, "RPBE": 0.57, "range": "0.91 eV, 258% of their mean size (0.14 eV without RPBE)", "signs": "differ, but only by RPBE's"}, "mean_of_all_copies_eV": {"rev-vdW-DF2": -1.53, "r²SCAN+rVV10": -1.45, "optB88-vdW": -1.49, "RPBE": -0.85}, "in_rev-vdW-DF2": {"copies_by_their_bonds": {"C to 1 Al": 4, "C to 1 Al and 1 Ni": 3, "C to 1 Al and 2 Ni": 2, "C to 1 Ni": 1}, "bonds_to_the_slab_Å": {"C–Al": "2.03 to 2.28", "C–Ni": "2.04 to 2.29"}, "to_the_nearest_other_copy_Å": "2.89 to 3.25", "mean_bader_charge_e": -0.58, "work_function_eV": 4.25, "largest_move_of_a_slab_atom_Å": 0.33, "the_last_copy_is_bonded": "C to 1 Al and 1 Ni", "the_last_copy's_wavenumbers_cm-1": "251 346 381 426 518 653 1175 1379 1408 2983 3102 3139", "structure_Å": "C -2.70 5.61 1.86; C 8.27 2.56 1.55; C 4.01 5.39 2.33; C 5.82 1.25 2.38; C 3.58 2.68 1.25; C 0.46 5.04 1.38; C 5.77 8.37 2.27; C -0.54 8.23 1.72; C 1.04 1.50 2.32; C 2.38 7.85 1.72"}}, {"copies": 11, "per_nm²": 11.7, "each_further_copy_eV": {"rev-vdW-DF2": 0.51, "r²SCAN+rVV10": 0.63, "optB88-vdW": 0.65, "RPBE": 1.46, "range": "0.95 eV, 117% of their mean size (0.14 eV without RPBE)", "signs": "agree"}, "mean_of_all_copies_eV": {"rev-vdW-DF2": -1.34, "r²SCAN+rVV10": -1.26, "optB88-vdW": -1.3, "RPBE": -0.64}, "in_rev-vdW-DF2": {"copies_by_their_bonds": {"C to 1 Al": 5, "C to 1 Al and 2 Ni; H to 1 Ni": 2, "C to 1 Al and 2 Ni": 2, "C to 1 Al and 1 Ni": 2}, "bonds_to_the_slab_Å": {"C–Al": "2.04 to 2.44", "C–Ni": "2.03 to 2.35", "H–Ni": "1.81 to 1.82"}, "to_the_nearest_other_copy_Å": "2.83 to 3.15", "mean_bader_charge_e": -0.6, "work_function_eV": 4.25, "largest_move_of_a_slab_atom_Å": 0.46, "the_last_copy_is_bonded": "C to 1 Al", "the_last_copy's_wavenumbers_cm-1": "274 351 384 416 655 706 1193 1435 1447 2974 3049 3083", "structure_Å": "C 3.03 6.92 1.38; C -1.97 6.90 1.33; C 2.03 0.97 1.59; C 5.73 1.17 2.18; C 0.37 4.84 1.35; C 2.83 3.64 2.29; C 7.78 3.89 2.51; C 5.55 8.02 2.33; C 9.10 1.37 1.71; C 5.32 4.82 1.36; C 0.58 8.02 2.37"}}, {"copies": 12, "per_nm²": 12.8, "mean_of_all_copies_eV": {"rev-vdW-DF2": -1.12, "r²SCAN+rVV10": -1.01, "optB88-vdW": -1.08, "RPBE": -0.41}, "in_rev-vdW-DF2": {"copies_by_their_bonds": {"C to 1 Al": 4, "C to 1 Al and 1 Ni": 3, "C to 1 Al and 1 Ni; H to 1 Al": 2, "C to 1 Al and 1 Ni; H to 1 Ni": 2, "C to 1 Ni": 1}, "bonds_to_the_slab_Å": {"C–Al": "2.00 to 2.54", "C–Ni": "1.98 to 2.22", "H–Al": "1.98", "H–Ni": "1.79 to 1.83"}, "to_the_nearest_other_copy_Å": "2.75 to 3.01", "mean_bader_charge_e": -0.6, "work_function_eV": 4.35, "largest_move_of_a_slab_atom_Å": 1.38, "the_last_copy_is_bonded": "C to 1 Al and 1 Ni; H to 1 Al", "the_last_copy's_wavenumbers_cm-1": "318 367 438 460 497 690 1238 1345 1391 2798 3092 3158", "structure_Å": "C 4.54 3.67 1.91; C 4.64 8.46 1.48; C 7.66 3.39 2.39; C -0.32 1.38 1.59; C 3.49 5.96 3.27; C -1.76 8.16 1.74; C -0.59 5.78 2.55; C 1.45 3.86 1.45; C 6.14 6.10 1.94; C 5.73 0.86 2.43; C 2.84 1.18 1.70; C 1.72 7.35 1.38"}}], "denser_layers": "With 13 copies PET-MAD's relaxations left no such layer: two copies came within bonding distance (42 starts); one of the slab's atoms left its site (22 starts). DFT didn't try that count. Beyond 10 in the cell further copies are unbound against CH3(g) in every method, so those rows are forced packings. A real layer may saturate well before that, or take up more by rebuilding the face further.", "unevenness": "In rev-vdW-DF2 these counts lie above patches of a thinner and a denser layer: 3 (0.15 eV a cell), 5 (0.18 eV a cell), 6 (0.19 eV a cell). Either the copies gather into islands, or the denser layer rebuilds the face, or the cell or the search missed a lower arrangement.", "lower_structures": ["In rev-vdW-DF2, with 12 in the cell, a start in which one of the slab's atoms left its site ended 5.97 eV a cell lower, so that layer is at best metastable."], "doubts": ["Some of these results are doubtful; see the notes after them."], "notes_on_the_results": {"doubts": ["With 12 in the cell, atoms of the slab move by up to 1.4 Å, which the listed structures don't show. So those energies include a lifting of atoms or a rebuilding of the face, which wasn't searched for itself. They can lie several eV a cell above the lowest, so no further copy's energy is listed between such a row and the next."]}, "run_times": ["a search for a fragment's layers with the learned potential PET-MAD (128 atoms): 3,520 s on 16 vCPUs (AMD EPYC).", "anneals by molecular dynamics, and relaxations with a learned potential, and not DFT, 10 runs (68 to 112 atoms): 47 to 146 s each on one shared H100.", "relaxations with a learned potential, and not DFT, 10 runs (68 to 112 atoms): 1 to 3 s each on one shared H100.", "rev-vdW-DF2 relaxation of a slab in our DFT code, 40 runs (64 to 112 atoms): 22 to 229 s each on 16 vCPUs (AMD EPYC).", "rev-vdW-DF2 single point on a slab in our DFT code, with a search for lower electronic states, 12 runs (64 to 112 atoms): 11 to 203 s each on 16 vCPUs (AMD EPYC).", "r²SCAN+rVV10 single point on a slab in our DFT code, with a search for lower electronic states, 11 runs (64 to 112 atoms): 67 to 132 s each on 16 vCPUs (AMD EPYC).", "optB88-vdW single point on a slab in our DFT code, with a search for lower electronic states, 11 runs (64 to 112 atoms): 18 to 37 s each on 16 vCPUs (AMD EPYC).", "RPBE single point on a slab in our DFT code, with a search for lower electronic states, 11 runs (64 to 112 atoms): 17 to 30 s each on 16 vCPUs (AMD EPYC).", "rev-vdW-DF2 force constants of an adsorbate by finite differences in our DFT code, 10 runs (68 to 112 atoms): 170 to 324 s each on 16 vCPUs (AMD EPYC)."]}